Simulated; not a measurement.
{"formula": "Y6SbO12", "space_group": "R-3", "property": "magnetic ground state among collinear orders", "method": {"name": "r²SCAN", "program": "dft", "known_error": "On oxides and halides that come out as metals without a U in our tests, it told rightly whether a magnet has a net moment or is an antiferromagnet in 25 of 44, and gave moments to 32 of 38 that have no magnetic order. Its competing phases and elements may have used one too. Put on one zero, their energies agreed within 0.13 meV per atom in nine of ten, but about one magnetic run in fifty ended in another state."}, "notes": ["The moments are spins alone, and a site's is that within a sphere whose radius is about 0.4 of its atom's shortest bond.", "A label such as O1 counts that element's sites, in the structure's order.", "The values with spin–orbit coupling rest on a further run, with no atom moved and the spins started along c. All the others leave it out.", "Without a U, r²SCAN can turn an insulating oxide or halide with moments into a metal.", "r²SCAN can give a metal moments that are too large, or that the real one lacks, and can choose the wrong order."], "caution": "Some of these results are doubtful; see the notes after them.", "structure": {"cell": {"a": 9.8, "c": 9.296}, "sites": [["Y", "18f", 0.0485, 0.259, 0.6501], ["Sb", "3a", 0, 0, 0], ["O", "18f", 0.0359, 0.2234, 0.4009], ["O", "18f", 0.0418, 0.1926, 0.8895]], "relaxed_in": "r²SCAN", "starting_structure": "a calculated one from the Alexandria database"}, "values": {"magnetic_order": "ferromagnetic", "kind_of_order_is_decided_in_this_method": true, "net_moment_μB_per_formula_unit": 1.0, "magnetisation_T": 0.045, "site_moments_μB": {"O1": 0.16}, "spin_polarisation_at_fermi_level_percent": -100, "whole_band_gap_of_the_insulating_spin_eV": 4.77, "with_spin_orbit": {"sizes_of_spin_moments_μB": {"O": {"from": 0.01, "to": 0.16}}, "net_spin_moment_μB_per_formula_unit": 1.0}, "without_it_on_the_same_k_points": {"sizes_of_spin_moments_μB": {"O": {"from": 0.01, "to": 0.16}}, "net_spin_moment_μB_per_formula_unit": 1.0}, "list_of_orders": [{"order": "parallel spins", "energy_meV_per_magnetic_atom": 0}, {"order": "no moments", "energy_meV_per_magnetic_atom": 14.6}]}, "ground_state": {"method": "r²SCAN", "program": "dft", "energy_above_hull_meV_per_atom": 27}, "notes_on_the_results": {"notes": ["By their coarse meshes of k-points, the list's energies can be several meV off.", "The polarisation is averaged over about 0.1 eV, and is negative since it favours the minority spin.", "This is the lowest state found from seven collinear starts. The list's distances and energies, per magnetic atom, are from rougher runs with fewer k-points, on the structure relaxed from parallel spins. With the full k-points, and relaxed only where that promised a gain, the best other state lies 14.3 meV per magnetic atom higher. The atoms that count as magnetic here are half of the O.", "The ground state's Fermi level lies about 0.1 eV below a gap of about 4.3 eV, with 1 hole between them for every 19 atoms. It is a half-metal, with its gap in the majority spin."]}}